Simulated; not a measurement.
{"formula": "Mn2AsP", "space_group": "Pmmn", "property": "relaxed structure and formation energy", "method": {"name": "r²SCAN", "program": "dft", "known_error": "On magnetic metals in our tests, it missed measured formation enthalpies by 0.08 eV per atom and volumes by 2% on average. Its competing phases and elements may have used any of our builds. Put on one zero, their energies agreed within 0.13 meV per atom in nine of ten, but about one magnetic run in fifty ended in another state."}, "notes": ["A learned potential took the relaxation's first steps, and DFT finished it. No distortion of lower symmetry was looked for, except any that an order of spins or orbitals brings, so the crystal may be unstable against one.", "The hull is built from a list of measured and predicted phases of these elements, in the same method. Most of those were relaxed by a learned potential and then loosely by DFT, which in a few left the potential's cell as it was.", "In our tests the cohesive energies of 22 transition metals missed by 0.4 eV per atom on average, and a compound carries its elements' errors in proportion.", "The states at the Fermi level are averaged over about 0.1 eV.", "r²SCAN can give a metal moments that are too large, or that the real one lacks, and can choose the wrong order.", "r²SCAN's large moments on Mn made several metals' volumes over 5% too large in our tests."], "caution": "Some of these results are doubtful; see the notes after them.", "values": {"formation_energy_eV_per_atom": -0.491, "energy_above_hull_meV_per_atom": 11, "cohesive_energy_eV_per_atom": 3.67, "band_gap_eV": 0.0, "states_at_fermi_level_per_eV_per_atom": 0.45, "unenhanced_sommerfeld_coefficient_mJ_per_K2_per_mol_of_atoms": 1.06, "density_g_per_cm3": 5.65, "volume_Å3_per_atom": 15.87, "magnetic_order": "antiferromagnetic", "kind_of_order_is_decided_in_this_method": true, "net_moment_μB_per_formula_unit": 0.0, "dimensions_of_bonding": 3, "is_polar": false, "nearest_neighbours_Å": {"Mn–P": 2.4, "Mn–As": 2.6}, "neighbours": {"Mn": "3 P (1 at 2.40 and 2 at 2.44 Å), 3 As (2 at 2.60 and 1 at 2.64 Å) and 2 Mn at 2.87 and 2.88 Å [MnP₃As₃ octahedron, angles 85 to 95°]", "As": "6 Mn (4 at 2.60 and 2 at 2.64 Å)", "P": "6 Mn (2 at 2.40 and 4 at 2.44 Å)"}, "lowest_mixture_of_other_formulas": [{"formula": "MnAs", "space_group": "P6_3/mmc", "share_of_atoms": 0.5, "formation_energy_eV_per_atom": -0.446, "structure_is_from": "the Materials Project"}, {"formula": "MnP", "space_group": "Pnma", "share_of_atoms": 0.5, "formation_energy_eV_per_atom": -0.558, "structure_is_from": "the Materials Project"}], "energy_above_that_mixture_meV_per_atom": 11}, "structure": {"origin_choice": 2, "cell": {"a": 3.604, "b": 5.744, "c": 6.132}, "sites": [["Mn", "4e", 0.25, 0.0005, 0.2217], ["As", "2a", 0.25, 0.25, 0.5826], ["P", "2b", 0.25, 0.75, 0.9082]], "relaxed_in": "r²SCAN", "before_relaxation": {"source": "a calculated one from the Open Quantum Materials Database", "space_group": "P2_1/m", "cell": {"a": 5.314, "b": 3.265, "c": 5.967, "beta": 90.1}, "sites": [["Mn", "2e", 0.0022, 0.25, 0.2087], ["Mn", "2e", 0.4905, 0.25, 0.3173], ["As", "2e", 0.3058, 0.25, 0.9221], ["P", "2e", 0.8105, 0.25, 0.5698]]}}, "notes_on_the_results": {"notes": ["The crystal's relaxation moved far from the starting structure.", "The crystal's relaxation began in space group P2_1/m with 8 atoms in the primitive cell, and ended within 0.03 Å of the higher symmetry of space group Pmmn.", "Through its 3 As and 3 P, Mn shares faces with 2 Mn, edges with 6 Mn, and corners with 12 Mn (Mn–P/As–Mn 125 to 142°).", "The formation energy is relative to antiferromagnetic δ-Mn (lower in r²SCAN than its usual form), black As (not its usual form) and black P (measured enthalpies usually start from red P or else from white P, which lies higher).", "Another structure of this formula, one from OQMD in space group P-6m2, lies 7 meV per atom above the crystal.", "Against the structure on which the magnetic orders were first compared, the lowest one's relaxation strains the crystal by up to 3.3% and shifts atoms by up to 0.07 Å."]}, "run_times": {"relaxation_and_ground_state": ["The learned potential PET-OMat, first guess at the structure, which DFT may not use (8 atoms): 8 s on 4 vCPUs (Intel Xeon).", "r²SCAN single point, 15 runs (8 atoms, spin-polarised): from 10 s (90 k-points) to 19 s (324 k-points, light settings) on 4 vCPUs (AMD EPYC), summing to 3.8 min.", "r²SCAN single point, 18 runs (spin-polarised): from 7 s (16 atoms, 140 k-points, light settings) to 22 s (8 atoms, 672 k-points) on 16 vCPUs (AMD EPYC), summing to 3.0 min.", "r²SCAN relaxation, 9 runs (spin-polarised): from 22 s (8 atoms, 288 k-points, 6 steps) to 50 s (16 atoms, 150 k-points, 8 steps) on 16 vCPUs (AMD EPYC), summing to 4.9 min.", "r²SCAN single point with band energies (16 atoms, 336 k-points, bands at 252 k-points, spin-polarised): 40 s on 16 vCPUs (AMD EPYC).", "Together these used 2.6 vCPU-hours."]}}